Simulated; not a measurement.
{"formula": "Mg2Mo3O8", "space_group": "P6_3mc", "property": "a calculation that gave no result", "of": {"calculation": "a search for hops in a learned potential", "settings": {"ion": "O", "by": "vacancy"}}, "method": {"name": "a search for hops in a learned potential, for the crystal as relaxed in r²SCAN+U (U = 2.7 eV on Mo)", "program": "UPET 0.3.1, and the DFT code"}, "notes": ["The remaining notes are on the crystal's structure and ground state.", "A real form can lie above another if it is made at high pressure or temperature. DFT can also misrank two forms, as r²SCAN puts rutile above anatase, and hcp Co above bcc.", "A U works against bonds between atoms of Mo or W, and favours moments in their place. There are such bonds in this crystal, whose energy above the hull may therefore be much too high, unless the competing phases have them too.", "In our tests on oxides, the gap in r²SCAN with a U missed measured ones by 0.5 eV on average, and was about as often too wide as too narrow."], "caution": "The crystal's structure or ground state is in some doubt; see the notes after the results.", "structure": {"cell": {"a": 5.762, "c": 10.334}, "sites": [["Mg", "2b", "1/3", "2/3", 0], ["Mg", "2b", "1/3", "2/3", 0.393], ["Mo", "6c", 0.1824, 0.8176, 0.6791], ["O", "2a", 0, 0, 0.0829], ["O", "2b", "1/3", "2/3", 0.8172], ["O", "6c", 0.1691, 0.8309, 0.2714], ["O", "6c", 0.4833, 0.5167, 0.5482]], "relaxed_in": "r²SCAN+U (U = 2.7 eV on Mo)", "starting_structure": "a calculated one from the Materials Project"}, "ground_state": {"method": "r²SCAN+U", "program": "dft", "energy_above_hull_meV_per_atom": 126, "magnetic_order": "none"}, "notes_on_the_results": {"notes": ["No barrier is given for O by vacancies, since the search in the learned potential failed to reach the saddle of a hop that may decide the barrier, and a second search, in PET-OMat, gave no sound path either. So DFT had no sound path to calculate. The search ran in the learned potential PET-MAD, in a supercell of 78 atoms that repeats every 10.0 Å, with the crystal's lattice held. The vacancy and its saddles were then relaxed again in a cell of 234 atoms (14.4 Å), whose energies are given. The potential has no notion of charge. The vacancy is lowest at O3. It is 0.07 eV higher at O1, 0.44 eV higher at O2 and 0.78 eV higher at O4. Energies are counted from the vacancy's lowest form. The vacancy's lowest hops are one from O3 to O1, of 2.58 Å, with its saddle at 1.43 eV; one from O3 to O2, of 2.92 Å, at 1.72 eV; one from O1 to O4, of 2.91 Å, at 1.77 eV; one from O3 to O4, of 3.26 Å, at 3.17 eV; one from O2 to O4, of 3.01 Å, at 3.83 eV. Of 17 candidate hops, 6 were followed to a saddle. The search dropped 1 of the 17 beforehand, for lying over about 8 eV halfway or for sliding to another resting place. As the potential relaxes them, without DFT, the hops that it followed to a saddle cross the crystal in the ab plane at 1.72 eV, which is at best an upper limit. That figure doesn't count as a value. Halfway along, and roughly relaxed by the potential in the smaller cell, 2 hops whose saddles weren't reached lie at 1.16 eV and 1.75 eV. The search broke down there, so that is no result. The search was then repeated with PET-OMat as the potential. As the potential relaxes them, without DFT, the hops that it followed to a saddle cross the crystal in the ab plane at 1.73 eV, which is at best an upper limit. That figure doesn't count as a value. Halfway along, and roughly relaxed by the potential in the smaller cell, one hop whose saddle wasn't reached lies at 1.56 eV. The search broke down there, so that is no result. Every barrier, place, length and energy here, but the perfect crystal's, comes from structures that the learned potential relaxed and DFT didn't. Fixed settings of the search for hops, unless a run says otherwise: BFGS relaxes the defect's forms to 0.015 eV/Å or for 150 steps, whichever comes first. Each hop is first relaxed halfway along, in up to 5 of the roomiest ways past the atoms in between. Only hops that may bear on a barrier, and a few more, get a band, by one of those ways. Another way gets one only if its middle lies below that band's top, so a lower way can be missed. A band starts with 5 to 9 images between its ends, and has springs of 1 eV/Å² and the improved tangent. FIRE moves it to 0.3 eV/Å or for 25 steps, and then, with its top image climbing and looser limits for the others, to 0.04 eV/Å or for 80 steps. A band that passes a resting place is split there. A top image that hasn't settled is then moved on its own, by BFGS. A hop is given up if its ends relax to other places, if over 0.12 eV/Å is left on its top image, or if an atom jumps over 2.2 Å between images. In a larger cell BFGS relaxes each form and saddle to 0.01 eV/Å or for 110 steps, with a saddle kept from moving along its unstable mode, or along its band if none is found. It counts as lost there if its fastest atom's distance to one of its 4 nearest neighbours changes by over 0.3 Å. Any band still running 120 minutes into the search is stopped, and so is any relaxation at 180 minutes. Fixed settings of the denser bands in PET-MAD: up to 12 hops that still have no saddle, and may decide the easiest path or the barrier that was asked for, get such bands from two starts, and keep the lower. Those have 7 to 35 images between their ends, whatever number the run has set, and springs of 5 eV/Å². FIRE moves them whole for up to 250 steps, and only then do their top images climb, by BFGS. They are given up 220 minutes into the search, and in this potential the search's other two limits on time are 180 minutes longer than usual. Within one search, any second potential only recalculates the energies, with no atom moved, and its figures aren't given here.", "The remaining notes are on the crystal's structure and ground state.", "Another structure of this formula, one from our own calculations in space group P6_3mc too but with its atoms arranged differently, lies 58 meV per atom below the crystal."]}, "run_times": {"this_calculation": ["The learned potential PET-MAD, relaxations and nudged elastic bands for a vacancy's hops, then single points of the smaller cell in PET-OMat (77 atoms, at least 6 paths, minima and saddles relaxed again with 233 atoms): 11 min on 16 vCPUs (AMD EPYC).", "The learned potential PET-OMat, relaxations and nudged elastic bands for a vacancy's hops, then single points of the smaller cell in PET-MAD (77 atoms, at least 8 paths, minima and saddles relaxed again with 233 atoms): 39 min on 16 vCPUs (Intel Xeon).", "Together these used 13 vCPU-hours."]}}